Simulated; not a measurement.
{"formula": "LaAg2BiO2S2", "space_group": "P4mm", "property": "infrared spectrum", "method": {"name": "r²SCAN, from the harmonic vibrations at Γ and the Born charges", "program": "dft", "known_error": "In our tests of r²SCAN on 200 measured infrared and Raman lines of 41 crystals, half of the frequencies were within 1.6% and nine in ten within 7%, soft ones worst, but no intensity was compared with a measurement."}, "notes": ["By symmetry, the optical modes are 2B1, seen in Raman spectra alone; and 5A1 + 7E, seen in both Raman and infrared spectra.", "Only a few kinds of bond are examined in naming a mode's motion, so it may also stretch others.", "The lines are at their harmonic, transverse frequencies. Stability away from Γ wasn't calculated. Intensities are areas, averaged over directions and for a mole of the formula as it's written. A relative one has the largest as 100, and is null where symmetry forbids the line. Brackets give the direction of the field that is absorbed. Only the main shares of the kinetic energy are given.", "r²SCAN can greatly overstate the polar distortion of a salt of Pb or Bi, and the frequencies and the static permittivity may then be well off.", "The values leave out spin–orbit coupling.", "The remaining notes are on the crystal's structure and ground state.", "r²SCAN puts Cu's and Ag's filled d levels too high, so such a compound's gap is typically 0.6 to 1.1 eV too narrow, and can close.", "With spin–orbit coupling a gap in r²SCAN is usually too narrow, so it needn't be nearer the real one than the gap without."], "caution": "Some of these results are doubtful; see the notes after them.", "values": {"infrared_active_lines": 12, "strongest_line_cm-1": 269, "its_intensity_km_per_mol": 2537, "total_intensity_km_per_mol": 6753, "highest_polar_longitudinal_frequency_cm-1": 516, "lines": [{"frequency_cm-1": 26, "symmetry": "E (⊥ c)", "relative_intensity": 1, "raman_active": true, "kinetic_energy": "Ag 59%, Bi 33%"}, {"frequency_cm-1": 49, "symmetry": "E (⊥ c)", "relative_intensity": 51, "raman_active": true, "kinetic_energy": "S 39%, Bi 27%, La 20%"}, {"frequency_cm-1": 54, "symmetry": "B1", "relative_intensity": null, "raman_active": true, "kinetic_energy": "Ag 100%"}, {"frequency_cm-1": 84, "symmetry": "A1 (∥ c)", "relative_intensity": 2, "raman_active": true, "kinetic_energy": "Ag 52%, Bi 27%"}, {"frequency_cm-1": 110, "symmetry": "E (⊥ c)", "relative_intensity": 12, "raman_active": true, "kinetic_energy": "Ag 41%, S 29%, La 24%"}, {"frequency_cm-1": 132, "symmetry": "E (⊥ c)", "relative_intensity": 23, "raman_active": true, "kinetic_energy": "Ag 40%, S 36%, La 22%"}, {"frequency_cm-1": 167, "symmetry": "A1 (∥ c)", "relative_intensity": 0, "raman_active": true, "kinetic_energy": "La 52%, Bi 37%"}, {"frequency_cm-1": 177, "symmetry": "E (⊥ c)", "relative_intensity": 1, "raman_active": true, "kinetic_energy": "S 78%, Ag 19%"}, {"frequency_cm-1": 181, "symmetry": "A1 (∥ c)", "relative_intensity": 32, "raman_active": true, "kinetic_energy": "S 73%"}, {"frequency_cm-1": 262, "symmetry": "A1 (∥ c)", "relative_intensity": 0, "raman_active": true, "kinetic_energy": "S 96%"}, {"frequency_cm-1": 269, "symmetry": "E (⊥ c)", "relative_intensity": 100, "raman_active": true, "kinetic_energy": "O 88%", "motion": "stretches Bi–O"}, {"frequency_cm-1": 341, "symmetry": "B1", "relative_intensity": null, "raman_active": true, "kinetic_energy": "O 100%", "motion": "stretches La–O and Bi–O"}, {"frequency_cm-1": 420, "symmetry": "E (⊥ c)", "relative_intensity": 0, "raman_active": true, "kinetic_energy": "O 99%", "motion": "stretches La–O"}, {"frequency_cm-1": 452, "symmetry": "A1 (∥ c)", "relative_intensity": 43, "raman_active": true, "kinetic_energy": "O 89%", "motion": "stretches La–O and Bi–O"}]}, "structure": {"cell": {"a": 4.009, "c": 9.15}, "sites": [["Ag", "2c", 0.5, 0, 0], ["La", "1a", 0, 0, 0.3606], ["Bi", "1b", 0.5, 0.5, 0.6311], ["O", "2c", 0.5, 0, 0.5055], ["S", "1a", 0, 0, 0.8138], ["S", "1b", 0.5, 0.5, 0.2036]], "relaxed_in": "r²SCAN", "starting_structure": "a calculated one from the Open Quantum Materials Database"}, "ground_state": {"method": "r²SCAN", "program": "dft", "energy_above_hull_meV_per_atom": 48, "magnetic_order": "none"}, "notes_on_the_results": {"notes": ["The Born charges, as means over directions and each element's atoms, are 1.12 for Ag, 4.71 for La, 5.43 for Bi, −3.43 for O and −2.75 for S.", "The stiffness against its softest strain is too small, or too uncertain, to tell whether the structure is mechanically stable."]}, "run_times": {"this_property": ["r²SCAN DFPT Γ-point phonons, permittivity and Born charges with their ground state (8 atoms, 144 k-points, further k-points of its own for the field's response): 69 s on 16 vCPUs (Intel Xeon).", "r²SCAN DFPT Γ-point phonons with their ground state (8 atoms, 576 k-points): 70 s on 16 vCPUs (Intel Xeon).", "Together these used 37 vCPU-minutes."]}}